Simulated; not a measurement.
{"material": "amorphous Tb₀.₇Ba₀.₃O₀.₉₈N₀.₂₅ on 4H-SiC", "family": "amorphous insulators on GaN and silicon carbide", "design": {"channel": "4H-SiC", "host": "Tb", "guest": "Ba", "share": 0.3, "nitrogen": 0.2}, "what": "one cell of amorphous Tb₀.₇Ba₀.₃O₀.₉₈N₀.₂₅", "formula": "Ba13Tb30N10O43", "method": "Quenched from the melt with the learned potential PET-MAD, which also gave the vibrations, and relaxed with its cell in r²SCAN (our DFT code). The gap with vibrations is from one snapshot, so its difference from the gap at rest is noisy. A gap is at Γ. It passes over one filled level for every 20 anions, and up to as many empty ones that are spread over fewer than ten atoms. The optical permittivity is from r²SCAN in VASP.", "check_against_measurements": {"summary": "Barriers for holes were compared with 18 photoemission values from three groups, mostly of simple oxides on GaN. A change of insulator within one group's values was 0.63 eV off, against 1.03 eV for predicting no change, but among the metal oxides alone it was hardly better than predicting no change. Barriers for electrons failed the same check (1.6 eV off, no better than no change), and oxynitrides, the interface's own dipole and the other properties are unchecked.", "properties": {"barrier for holes": {"bar": "missed, with an error in a change of 0.63 eV, where 0.5 was allowed and predicting no change gives 1.03", "least_change_taken_as_resolved": "0.65 eV"}}, "failed": {"barrier for electrons": "an error in a change of 1.63 eV, against a bar of 0.50 and 1.60 for predicting no change"}}, "caveats": ["The learned potential treated Tb as Y. DFT has Tb with its 4f shell in the core, so the edges leave out any 4f levels.", "By our own rule, a cell is partly crystallised if its cations' strongest Bragg peak is over half a perfect crystal's. Glassy ones have 0.15 to 0.4 of it, and some lie between.", "The hybrid's gaps of these glasses can miss those of real films by about 2 eV either way. Silica's is 9.9 eV against a measured 8.9 (Afanas'ev and Stesmans, 2000), and MgO's barriers on GaN are 2.3 eV for holes and 0.1 for electrons, against a measured 1.2 and 2.8 (Supardan and colleagues, 2019)."], "caution": "Some of these results are doubtful; see the notes after them.", "quench_ps": 13.8, "partly_crystallised": false, "density_g_cm3": 6.804, "optical_permittivity_zz": 4.16, "gap_ev": {"r2scan": 2.067, "hse06": 2.747, "dielectric_dependent_pbe0": 3.394, "dielectric_dependent_pbe0_with_vibrations": 3.296}, "cations": {"Ba": {"anions_around": 5.154, "median_bond_angstrom": 2.663}, "Tb": {"anions_around": 5.3, "median_bond_angstrom": 2.286}}, "largest_force_left_ev_angstrom": 0.028, "structure_from_learned_potential": {"lattice_angstrom": [[12.164, 0.0, 0.0], [0.0, 12.164, 0.0], [0.0, 0.0, 12.164]], "sites_fractional": [["Tb", 0.971, 0.0979, 0.6652], ["Ba", 0.3452, 0.7944, 0.2576], ["O", 0.9876, 0.5045, 0.0852], ["Ba", 0.5766, 0.061, 0.4598], ["O", 0.0268, 0.9082, 0.5447], ["N", 0.7098, 0.3988, 0.0857], ["O", 0.5951, 0.0207, 0.7833], ["Ba", 0.2157, 0.0588, 0.49], ["O", 0.3024, 0.5814, 0.2771], ["Tb", 0.1578, 0.8093, 0.0168], ["N", 0.7757, 0.0182, 0.5973], ["Tb", 0.9078, 0.3294, 0.8026], ["Ba", 0.3653, 0.534, 0.0784], ["Tb", 0.4636, 0.3897, 0.6765], ["O", 0.4785, 0.3822, 0.8613], ["O", 0.7624, 0.8385, 0.8457], ["O", 0.9291, 0.2964, 0.9854], ["N", 0.0376, 0.4458, 0.7046], ["O", 0.8539, 0.1966, 0.1796], ["Tb", 0.876, 0.376, 0.1709], ["Ba", 0.4513, 0.6569, 0.8238], ["O", 0.7241, 0.2843, 0.8487], ["Tb", 0.9025, 0.9382, 0.8941], ["O", 0.8473, 0.4992, 0.5504], ["Tb", 0.611, 0.6401, 0.5764], ["O", 0.6446, 0.5605, 0.4128], ["Tb", 0.6894, 0.8768, 0.6886], ["O", 0.5515, 0.2215, 0.6318], ["O", 0.2471, 0.1222, 0.2984], ["Tb", 0.4469, 0.0959, 0.714], ["Ba", 0.0891, 0.5639, 0.2617], ["Tb", 0.1708, 0.5694, 0.8103], ["Tb", 0.0874, 0.8393, 0.3765], ["Tb", 0.6492, 0.447, 0.8798], ["N", 0.0578, 0.9634, 0.7882], ["O", 0.7626, 0.6706, 0.237], ["O", 0.9712, 0.9638, 0.3243], ["Tb", 0.1722, 0.0824, 0.8764], ["O", 0.5856, 0.5969, 0.98], ["O", 0.5163, 0.4553, 0.2238], ["Tb", 0.3767, 0.8111, 0.5699], ["Tb", 0.7149, 0.1584, 0.7151], ["Tb", 0.0941, 0.8185, 0.6871], ["Tb", 0.6381, 0.7634, 0.3433], ["N", 0.7035, 0.9329, 0.3302], ["O", 0.8475, 0.103, 0.8321], ["N", 0.2503, 0.7014, 0.6619], ["Ba", 0.2538, 0.3271, 0.3302], ["O", 0.1431, 0.7928, 0.1996], ["O", 0.5316, 0.779, 0.6764], ["O", 0.4019, 0.2916, 0.0963], ["O", 0.983, 0.8169, 0.0022], ["O", 0.6194, 0.1282, 0.0795], ["Tb", 0.8321, 0.5998, 0.4027], ["Tb", 0.986, 0.3709, 0.5208], ["Tb", 0.641, 0.5645, 0.1466], ["N", 0.5852, 0.5146, 0.7038], ["O", 0.4809, 0.723, 0.4504], ["O", 0.2871, 0.4536, 0.7064], ["O", 0.2199, 0.4356, 0.9369], ["O", 0.5231, 0.6921, 0.2214], ["Ba", 0.6197, 0.9355, 0.9741], ["Tb", 0.5732, 0.2961, 0.1591], ["Tb", 0.169, 0.2993, 0.6997], ["Tb", 0.3393, 0.3007, 0.9279], ["Tb", 0.8467, 0.9114, 0.4674], ["O", 0.973, 0.7081, 0.3743], ["O", 0.0545, 0.2098, 0.799], ["O", 0.6252, 0.2032, 0.313], ["Tb", 0.7861, 0.1885, 0.9918], ["N", 0.7509, 0.757, 0.5311], ["O", 0.8532, 0.2588, 0.6376], ["O", 0.13, 0.4609, 0.4539], ["O", 0.8781, 0.4299, 0.3445], ["O", 0.1917, 0.1979, 0.0167], ["Tb", 0.7285, 0.0803, 0.2202], ["Ba", 0.3489, 0.0921, 0.1277], ["Ba", 0.8766, 0.6335, 0.9743], ["Tb", 0.0896, 0.3531, 0.0298], ["N", 0.0869, 0.2156, 0.5602], ["O", 0.2508, 0.673, 0.9459], ["O", 0.4041, 0.4625, 0.5015], ["O", 0.8077, 0.9982, 0.0505], ["N", 0.3047, 0.1814, 0.7861], ["O", 0.0226, 0.6839, 0.7846], ["Ba", 0.8878, 0.8343, 0.1848], ["Ba", 0.0516, 0.1184, 0.199], ["O", 0.825, 0.4985, 0.8283], ["Ba", 0.6984, 0.3564, 0.4708], ["Tb", 0.9058, 0.5759, 0.6953], ["Tb", 0.4634, 0.5561, 0.3574], ["Tb", 0.2501, 0.5424, 0.5559], ["O", 0.2463, 0.9599, 0.9997], ["O", 0.2585, 0.8489, 0.4341], ["O", 0.0869, 0.3318, 0.2063], ["O", 0.4011, 0.9927, 0.5807]]}, "structure_after_r2scan": {"lattice_angstrom": [[12.242, 0.341, -0.312], [0.341, 12.079, 0.233], [-0.312, 0.233, 12.204]], "sites_fractional": [["Tb", 0.9728, 0.1046, 0.6536], ["Ba", 0.306, 0.8116, 0.2443], ["O", 0.9895, 0.5056, 0.0843], ["Ba", 0.5691, 0.063, 0.4564], ["O", 0.0082, 0.9309, 0.5644], ["N", 0.7154, 0.4005, 0.084], ["O", 0.5957, 0.0167, 0.8074], ["Ba", 0.2222, 0.0744, 0.4816], ["O", 0.2925, 0.5745, 0.2615], ["Tb", 0.1554, 0.8152, 0.9746], ["N", 0.7396, 0.0017, 0.6031], ["Tb", 0.9043, 0.3242, 0.7959], ["Ba", 0.3635, 0.5391, 0.07], ["Tb", 0.4634, 0.387, 0.6727], ["O", 0.4727, 0.403, 0.8582], ["O", 0.7678, 0.8325, 0.8701], ["O", 0.9402, 0.2923, 0.9793], ["N", 0.0339, 0.4398, 0.6994], ["O", 0.875, 0.1967, 0.1788], ["Tb", 0.8893, 0.3766, 0.1708], ["Ba", 0.4408, 0.6508, 0.8145], ["O", 0.7251, 0.2799, 0.8491], ["Tb", 0.9089, 0.9313, 0.8991], ["O", 0.84, 0.4896, 0.5428], ["Tb", 0.6092, 0.6442, 0.574], ["O", 0.6416, 0.5843, 0.4032], ["Tb", 0.6791, 0.8635, 0.7107], ["O", 0.5432, 0.2165, 0.6365], ["O", 0.2749, 0.1289, 0.2959], ["Tb", 0.4488, 0.0883, 0.7184], ["Ba", 0.078, 0.5813, 0.2591], ["Tb", 0.1648, 0.5583, 0.794], ["Tb", 0.0635, 0.8562, 0.3966], ["Tb", 0.6526, 0.447, 0.8746], ["N", 0.0921, 0.9289, 0.8296], ["O", 0.7501, 0.6773, 0.2241], ["O", 0.9382, 0.9807, 0.3252], ["Tb", 0.1825, 0.0835, 0.8897], ["O", 0.5934, 0.6051, 0.9653], ["O", 0.5237, 0.4581, 0.2244], ["Tb", 0.3686, 0.8154, 0.5584], ["Tb", 0.7127, 0.1454, 0.7229], ["Tb", 0.095, 0.8156, 0.6905], ["Tb", 0.6134, 0.7633, 0.3183], ["N", 0.6908, 0.925, 0.3413], ["O", 0.8602, 0.0999, 0.8318], ["N", 0.2454, 0.703, 0.6444], ["Ba", 0.2619, 0.3377, 0.3154], ["O", 0.1085, 0.7981, 0.235], ["O", 0.5239, 0.776, 0.6718], ["O", 0.4204, 0.291, 0.0956], ["O", 0.9874, 0.7953, 0.0083], ["O", 0.65, 0.1266, 0.1001], ["Tb", 0.8245, 0.6001, 0.3953], ["Tb", 0.9918, 0.3822, 0.5088], ["Tb", 0.6369, 0.5667, 0.136], ["N", 0.5894, 0.5033, 0.6876], ["O", 0.4672, 0.7313, 0.4353], ["O", 0.2827, 0.4474, 0.6926], ["O", 0.22, 0.4347, 0.9309], ["O", 0.4991, 0.6996, 0.197], ["Ba", 0.638, 0.9373, 0.0003], ["Tb", 0.5932, 0.2948, 0.1665], ["Tb", 0.1671, 0.2946, 0.6985], ["Tb", 0.3491, 0.3028, 0.9275], ["Tb", 0.8252, 0.8892, 0.4889], ["O", 0.948, 0.7255, 0.4015], ["O", 0.0586, 0.1954, 0.7925], ["O", 0.6594, 0.2083, 0.3279], ["Tb", 0.8, 0.1841, 0.0004], ["N", 0.7654, 0.7369, 0.5879], ["O", 0.8417, 0.2441, 0.635], ["O", 0.1322, 0.4642, 0.4453], ["O", 0.8989, 0.447, 0.3358], ["O", 0.2069, 0.2017, 0.0206], ["Tb", 0.7668, 0.078, 0.2521], ["Ba", 0.3718, 0.0925, 0.1346], ["Ba", 0.8644, 0.6356, 0.9629], ["Tb", 0.0937, 0.3577, 0.0275], ["N", 0.0817, 0.2156, 0.5597], ["O", 0.2523, 0.6714, 0.921], ["O", 0.4064, 0.4622, 0.4922], ["O", 0.8372, 0.9971, 0.0506], ["N", 0.3112, 0.1741, 0.7975], ["O", 0.0176, 0.6801, 0.7715], ["Ba", 0.8943, 0.8262, 0.1846], ["Ba", 0.0692, 0.108, 0.1881], ["O", 0.8219, 0.4969, 0.8179], ["Ba", 0.6939, 0.3552, 0.4916], ["Tb", 0.888, 0.5865, 0.683], ["Tb", 0.4568, 0.5621, 0.3473], ["Tb", 0.2528, 0.5452, 0.542], ["O", 0.2439, 0.9537, 0.0405], ["O", 0.2411, 0.8729, 0.4284], ["O", 0.0903, 0.3214, 0.2027], ["O", 0.3984, 0.9942, 0.5813]]}, "notes_on_the_results": {"known_limit": "Against 12 measured cases on GaN and SiC, ten of this method's conduction edges were within about 0.8 eV, as often high as low. MgO's was about 3 eV too low, and that of an oxide of Al and Ti 1.5 eV too high. So a change in the barrier for electrons between insulators was no better than predicting none. Where our DFT code holds a lanthanide's 4f shell in the core, it uses pslibrary's PAW files with an added f projector. That projector was set by agreement with VASP, so a repeat in VASP isn't wholly independent. "}, "run_times": ["r²SCAN and HSE06 on the channel's crystal in our DFT code (8 atoms): 8 s on 16 vCPUs (Intel Xeon).", "melt, quench and vibrations of the glass with PET-MAD, 6 runs (96 atoms): 1,498 to 1,754 s each on 4 vCPUs (AMD EPYC).", "r²SCAN relaxation of the glass in our DFT code, 6 runs (96 atoms): 163 to 958 s each on 16 vCPUs (AMD EPYC, Intel Xeon).", "levels of the glass in our DFT code, once with HSE06 and twice with dielectric-dependent PBE0, 6 runs (96 atoms): 318 to 675 s each on 16 vCPUs (AMD EPYC, Intel Xeon).", "melt and quench of the insulator on the channel with PET-MAD, 10 runs (268 atoms): 740 to 1,811 s each on 16 vCPUs (AMD EPYC, Intel Xeon).", "r²SCAN relaxation of the stack in our DFT code, 10 runs (364 atoms): 273 to 986 s each on 16 vCPUs (AMD EPYC, Intel Xeon)."]}